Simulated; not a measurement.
{"formula": "La4CuAg3", "space_group": "P4/mmm", "property": "relaxed structure and formation energy", "method": {"name": "r²SCAN", "program": "dft", "known_error": "On alloys and other crystals with few anions or none in our tests, it missed measured formation enthalpies by 0.05 eV per atom and volumes by 1.5% on average. Its competing phases and elements may have used any of our builds. Put on one zero, their energies agreed within 0.13 meV per atom in nine of ten, but about one magnetic run in fifty ended in another state."}, "notes": ["A learned potential took the relaxation's first steps, and DFT finished it. No distortion of lower symmetry was looked for, except any that an order of spins or orbitals brings, so the crystal may be unstable against one.", "The hull is built from a list of measured and predicted phases of these elements, in the same method. Most of those were relaxed by a learned potential and then loosely by DFT, which in a few left the potential's cell as it was.", "In our tests the cohesive energies of 22 transition metals missed by 0.4 eV per atom on average, and a compound carries its elements' errors in proportion.", "The states at the Fermi level are averaged over about 0.1 eV.", "A label such as La1 counts that element's sites, in the structure's order.", "The formation energy is relative to double hcp La, fcc Cu and fcc Ag.", "Our list of phases has no other structure of this formula, so none was compared."], "values": {"formation_energy_eV_per_atom": -0.221, "energy_above_hull_meV_per_atom": 21, "cohesive_energy_eV_per_atom": 3.75, "band_gap_eV": 0.0, "states_at_fermi_level_per_eV_per_atom": 0.79, "unenhanced_sommerfeld_coefficient_mJ_per_K2_per_mol_of_atoms": 1.87, "density_g_per_cm3": 7.29, "volume_Å3_per_atom": 26.85, "magnetic_order": "none", "dimensions_of_bonding": 3, "is_polar": false, "nearest_neighbours_Å": {"La–Cu": 3.17, "La–Ag": 3.29}, "neighbours": {"La1": "4 Cu at 3.17 Å, 4 Ag at 3.32 Å and 6 La (1 at 3.45, 4 at 3.77 and 1 at 3.91 Å)", "La2": "8 Ag at 3.29 Å and 6 La (4 at 3.77, 1 at 3.87 and 1 at 3.91 Å)", "Cu": "8 La at 3.17 Å [cube]", "Ag1": "8 La at 3.29 Å and 6 Ag (4 at 3.77 and 2 at 3.87 Å)", "Ag2": "8 La (4 at 3.29 and 4 at 3.32 Å), 1 Cu at 3.71 Å and 5 Ag (4 at 3.77 and 1 at 3.87 Å)"}, "shortest_distances_of_other_pairs_Å": {"Cu–Cu": 3.77}, "lowest_mixture_of_other_formulas": [{"formula": "LaAg", "space_group": "Pnma", "share_of_atoms": 0.75, "formation_energy_eV_per_atom": -0.268, "structure_is_by_analogy": true}, {"formula": "LaCu", "space_group": "Pnma", "share_of_atoms": 0.25, "formation_energy_eV_per_atom": -0.162, "structure_is_from": "the Materials Project"}], "energy_above_that_mixture_meV_per_atom": 21}, "structure": {"cell": {"a": 3.766, "c": 15.15}, "sites": [["La", "2g", 0, 0, 0.1137], ["La", "2g", 0, 0, 0.3721], ["Cu", "1c", 0.5, 0.5, 0], ["Ag", "1d", 0.5, 0.5, 0.5], ["Ag", "2h", 0.5, 0.5, 0.2447]], "relaxed_in": "r²SCAN", "before_relaxation": {"source": "a calculated one from the Alexandria database", "space_group": "P4/mmm", "cell": {"a": 3.776, "c": 15.214}, "sites": [["La", "2g", 0, 0, 0.1142], ["La", "2g", 0, 0, 0.3719], ["Cu", "1c", 0.5, 0.5, 0], ["Ag", "1d", 0.5, 0.5, 0.5], ["Ag", "2h", 0.5, 0.5, 0.2442]]}}, "notes_on_the_results": {"notes": ["The relaxed crystal is itself among the listed phases, one from Alexandria.", "No lower state came from starting with parallel or opposed spins."]}, "run_times": {"relaxation_and_ground_state": ["The learned potential PET-MAD, first guess at the structure, which DFT may not use (8 atoms): 15 s on 4 vCPUs (AMD EPYC).", "r²SCAN single point, 17 runs: from 8 s (8 atoms, 196 k-points, light settings) to 34 s (16 atoms, 100 k-points, spin-polarised, light settings) on 4 vCPUs (AMD EPYC), summing to 5.8 min.", "r²SCAN single point (16 atoms, 128 k-points, spin-polarised, light settings): 21 s on 16 vCPUs (AMD EPYC).", "r²SCAN relaxation (8 atoms, 196 k-points, 5 steps): 16 s on 4 vCPUs (AMD EPYC).", "r²SCAN single point with band energies (8 atoms, 256 k-points, bands at 123 k-points): 8 s on 16 vCPUs (AMD EPYC).", "Together these used 33 vCPU-minutes."]}}